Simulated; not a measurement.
{"formula": "Na4Zr3S8", "space_group": "R-3m", "property": "effective masses", "method": {"name": "r²SCAN without spin–orbit coupling or phonons, as the bare bands' conductivity masses, averaged over each edge's carriers at 300 K", "program": "The DFT code and BoltzTraP2 26.3.1", "known_error": "In our tests against HSE06 with spin–orbit coupling, r²SCAN's mean masses were 8% off for the electrons of 12 semiconductors and 13% off for the holes of nine, which were mostly too light."}, "notes": ["A carrier's mass is the harmonic mean over directions.", "The distance to the next band is the least at one k-point, among the states within 0.1 eV of the edge.", "Spin–orbit coupling splits a degenerate valence top, and can make the holes' density-of-states mass lighter.", "Values are capped at 50 mₑ. A heavier mass is only rough, and the interpolation's noise can make it far too light.", "The remaining notes are on the crystal's structure and ground state.", "The gap in r²SCAN is typically 20 to 30% too narrow, by our tests."], "values": {"electron_mass_mₑ": 0.87, "electron_masses_by_direction_mₑ": {"in the ab plane": 0.63, "along c": 3.9}, "electron_density_of_states_mass_mₑ": 1.7, "effective_density_of_conduction_states_at_300_K_per_cm3": 5.5e+19, "conduction_bottom_at": "Γ", "distance_to_the_next_conduction_band_eV": 0.0, "hole_mass_mₑ": 1.4, "hole_masses_by_direction_mₑ": {"in the ab plane": 0.95, "along c": "over 50"}, "hole_density_of_states_mass_mₑ": 3.8, "effective_density_of_valence_states_at_300_K_per_cm3": 1.9e+20, "valence_top_at": "Γ", "distance_to_the_next_valence_band_eV": 0.0}, "structure": {"cell": {"a": 7.585, "c": 21.28}, "sites": [["Na", "3a", 0, 0, 0], ["Na", "3b", 0, 0, 0.5], ["Na", "6c", 0, 0, 0.3593], ["Zr", "9d", 0.5, 0, 0.5], ["S", "6c", 0, 0, 0.2333], ["S", "18h", 0.1559, 0.8441, 0.0984]], "relaxed_in": "r²SCAN", "starting_structure": "a calculated one from the Alexandria database"}, "ground_state": {"method": "r²SCAN", "program": "dft", "energy_above_hull_meV_per_atom": 59, "magnetic_order": "none"}, "notes_on_the_results": {"notes": ["Two bands meet at the conduction bottom, to within 5 meV.", "Holes, whose edge lies at Γ: 0.95 mₑ in the ab plane and 55 along c, with a harmonic mean of 1.41. Their density-of-states mass, with all bands and valleys, is 3.83 mₑ. Two bands meet at the edge, to within 5 meV."]}, "run_times": {"this_property": ["r²SCAN single point with band energies (15 atoms, 3×3×3 k-mesh, bands at 28 k-points): 13 s on 4 vCPUs (Intel Xeon).", "r²SCAN single point with band energies, 4 runs (15 atoms, 3×3×3 k-mesh): from 12 s (bands at 242 k-points) to 23 s (bands at 320 k-points) on 16 vCPUs (Intel Xeon), summing to 67 s.", "BoltzTraP2, band interpolation and Boltzmann transport (15 atoms, 6 bands, 405 irreducible k-points): 3 s on 4 vCPUs (AMD EPYC).", "Together these used 19 vCPU-minutes."]}}